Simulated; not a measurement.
{"formula": "CuAlSnSe4", "space_group": "I-4", "property": "point defect", "of": {"defect": "Se vacancy"}, "method": {"name": "HSE06 supercell at one k-point, with the atoms held where r²SCAN+rVV10 left them after a search in PBEsol, and corrected for its size", "program": "VASP 6.6.1, with our DFT code for the band gap and the permittivities, and pydefect 0.10.1 for the correction", "known_error": "Seven anion vacancies' levels were 0.5 eV from measured ones on average."}, "notes": ["Charges from +2 to 0 were calculated, in a supercell of 56 atoms whose images lie 11.1 Å apart. There, at one mean-value k-point, away from Γ, VASP relaxed six defect structures with PBEsol, and then, with r²SCAN+rVV10, the best at each charge that the defect held. A relaxation stops, often at its first step in the second functional, once it is predicted to gain under 4 meV more in the first or 8 meV in the second, and that gain is counted. One that runs out of steps may have up to 50 meV left. The size correction (after Kumagai and Oba) uses a static permittivity of 10.0 to 11.6 by axis.", "The remaining notes are on the crystal's structure and ground state.", "r²SCAN+rVV10 puts Cu's and Ag's filled d levels too high, so such a compound's gap is typically 0.6 to 1.1 eV too narrow, and can close."], "caution": "Some of these results are doubtful; see the notes after them.", "values": {"host_band_gap_eV": 1.59, "stable_charges": null, "transition_levels": null}, "structure": {"cell": {"a": 5.561, "c": 11.12}, "sites": [["Cu", "2a", 0, 0, 0], ["Al", "2b", 0, 0, 0.5], ["Sn", "2c", 0, 0.5, 0.25], ["Se", "8g", 0.2257, 0.2719, 0.6244]], "relaxed_in": "r²SCAN+rVV10", "starting_structure": "a calculated one from the Materials Project"}, "ground_state": {"method": "r²SCAN+rVV10", "program": "our DFT code", "energy_above_hull_meV_per_atom": 11, "magnetic_order": "none"}, "notes_on_the_results": {"notes": ["VASP then ran HSE06 on one of the defect's structures and on the perfect cell, with the atoms held. Those are the states that were stable in r²SCAN or might become so, and the hybrid hasn't tested any other charge. The valence-band top is the perfect cell's highest level, moved by r²SCAN's step from its k-point to the true top, and the gap of 1.6 eV is HSE06's by our DFT code. These values leave out spin–orbit coupling, which narrows the ground state's gap by 0.04 eV.", "The study in r²SCAN has these doubts. A separate search, for the crystal's doping limits, found this defect lower, with a formation energy at the valence-band top of 4.77 eV at a charge of −2. So which charges are stable isn't settled, nor is any level or energy that this undercuts. The hybrid ran only on its structures, so a level beside a charge of −2 isn't settled here either.", "The defect seems to be neutral at every Fermi level, with no level found in the gap. No positive state was found to be stable in the gap. No negative state was found to be stable in the gap.", "Counting from the valence-band top, the study from r²SCAN+rVV10's energies, in the same gap, has no level in the gap.", "At a charge of 0, its nearest Al (at first 2.40 Å away) moves about 0.15 Å inwards, its nearest Cu (at first 2.42 Å away) moves about 0.65 Å outwards, and its nearest Sn (at first 2.56 Å away) moves about 0.5 Å inwards.", "No run was made at a negative charge, since the search stops where PBEsol shows no level of the defect's own for more electrons, so such a state isn't ruled out."]}, "run_times": {"this_property": ["Our DFT code, r²SCAN single point, 2 runs (7 atoms): 9 s (4×4×4 k-mesh) and 14 s (245 k-points) on 4 vCPUs (AMD EPYC).", "Our DFT code, r²SCAN single point with band energies, 2 runs (7 atoms, 128 k-points): 9 s (bands at 3 k-points) and 23 s (bands at 126 k-points) on 4 vCPUs (AMD EPYC).", "Our DFT code, HSE06 single point with band energies (7 atoms, 5×5×5 k-mesh, bands at 2 k-points): 74 s on 16 vCPUs (Intel Xeon).", "Our DFT code, r²SCAN single point with band energies (7 atoms, 128 k-points, bands at 4 k-points): 13 s on 4 vCPUs (Intel Xeon).", "Our DFT code, r²SCAN DFPT Γ-point phonons, permittivity and Born charges with their ground state (7 atoms, 128 k-points, 432-point k-mesh for the density and further k-points of its own for the field's response): 2.2 min on 16 vCPUs (Intel Xeon).", "pydefect, finite-size charge corrections, 3 runs: 2 s each on 4 vCPUs (AMD EPYC), summing to 6 s.", "Its runs, timed or not, include those on the perfect crystal, and the semilocal search for the defect's structures."]}}